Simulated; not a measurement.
{"formula": "SrMg3Al", "space_group": "P2_1/m", "property": "Bader charges", "method": {"name": "r²SCAN, with Bader's analysis of the density", "program": "our DFT code", "known_error": "In our tests on over 100 crystals, our DFT code's and VASP's mean charges of an element differed by 0.01 e in the median, and by about 0.3 e at most, in perchlorates, where our DFT code's match a calculation with all the electrons."}, "notes": ["Sites are numbered by element in the order of the structure's list, and are given only where an element's atoms differ by 0.05 e or more.", "A Bader charge is not an oxidation state: in a salt it's usually smaller, and in an alloy it also counts how the atoms share the space.", "Our own script averages the atoms' charges, and gives any maximum of the density on a bond between two like atoms of a non-metal or metalloid to those atoms.", "Electrons between the atoms, as in an electride, count as an atom's unless the density has a maximum there."], "values": {"mean_charges_e": {"Sr": 1.23, "Mg": 0.69, "Al": -3.29}, "charges_of_unlike_sites_e": {"Mg1": 0.09, "Mg2": 1.11, "Mg3": 0.86}, "mean_basin_volumes_Å3": {"Sr": 24.3, "Mg": 19.1, "Al": 55.0}}, "structure": {"cell": {"a": 7.696, "b": 4.613, "c": 8.022, "beta": 106.47}, "sites": [["Sr", "2e", 0.1956, 0.25, 0.1772], ["Mg", "2e", 0.0888, 0.25, 0.6394], ["Mg", "2e", 0.6581, 0.25, 0.476], ["Mg", "2e", 0.6599, 0.25, 0.1067], ["Al", "2e", 0.4727, 0.25, 0.742]], "relaxed_in": "r²SCAN", "starting_structure": "a calculated one from the Alexandria database"}, "ground_state": {"method": "r²SCAN", "program": "our DFT code", "energy_above_hull_meV_per_atom": 49, "magnetic_order": "none"}, "run_times": {"this_property": ["Our DFT code, r²SCAN single point with Bader charges (10 atoms, 320 k-points): 14 s on 16 vCPUs (AMD EPYC)."]}}